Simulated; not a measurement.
{"series": "Bi on Y's site in different crystals", "what_changes": "the host, in order of its band gap", "about": "These values are gathered from the members' own records, and the series may have further members that aren't given here. A pair of members is compared in the methods that have both. The methods disagree on it if two put it in opposite orders, each by more than any stated margin, and it's otherwise too close to tell if one is within that margin. Signs are counted likewise. A percentage is null where the mean size is within the margin. Agreement between methods doesn't show that they're right.", "quantities": [{"quantity": "the donor level, at which it stops being positive, in eV below the conduction-band bottom", "methods_and_checks": ["Each member is one guest atom in a supercell at one k-point, corrected for the cell's size, and usually by a larger cell in r²SCAN, which in narrow gaps has four. With VASP its structures were searched for in PBEsol and relaxed in r²SCAN, with rVV10 where that is named. The hybrids HSE06 and DD-RSH-CAM, in our DFT code, start mainly from those and from each other's, and r²SCAN's levels are set against HSE06's band edges, so the three aren't independent. Spin–orbit coupling is left out. Where an element has several sites, members may be on different ones. A value that isn't settled is left out, and the members' own records have further doubts. On 104 measured levels r²SCAN was 14% of the gap off on average, which passed our mark. It missed on 3d metals on a site and in Ge. On 105 measured levels HSE06 was 13% of the gap off on average, which passed our mark. It missed on 3d metals on a site, on interstitials and in Ge. On 98 measured levels DD-RSH-CAM was 16% of the gap off on average, which passed our mark. It missed on 3d metals on a site, on interstitials, in Ge, on single acceptors, on interstitial hydrogen and on 3d metals. The tests of the method as it's run here weren't blind: the calculation, and our rules for which values count, were refined after results on those cases had been seen, though nothing was fitted to them. In earlier blind tests against measurement, all three passed our mark on hydrogen and missed it on single donors, and r²SCAN passed it on 3d metals and missed it on single acceptors. A level in the gap is never negative, so the tally of signs says nothing here."], "members": [{"member": "YAl3N4 (Cm)", "r²SCAN": 1.41, "HSE06": 1.41, "DD-RSH-CAM": 1.37}, {"member": "Y2O3 (Ia-3)", "note": "It is (+2/0) in each method. It was also given starting structures that our other runs suggested, which other members may have lacked.", "r²SCAN": 3.91, "HSE06": 3.85, "DD-RSH-CAM": 4.16}, {"member": "Y3Al5O12 (Ia-3d)", "r²SCAN": 4.66, "HSE06": 4.88, "DD-RSH-CAM": 5.6}, {"member": "YOF (R-3m)", "r²SCAN": 5.31, "HSE06": 5.35, "DD-RSH-CAM": 6.01}], "agreement": {"margin": 0.05, "all methods": {"on_each_member's_sign": {"agree": 4, "disagree": 0}, "on_each_pair's_order": {"agree": 6, "disagree": 0}}, "HSE06 against r²SCAN": {"on_each_member's_sign": {"agree": 4, "disagree": 0}, "on_each_pair's_order": {"agree": 6, "disagree": 0}, "mean_difference": 0.05, "mean_absolute_difference_as_percent_of_the_mean_size": 2.1, "mean_absolute_difference_in_changes_between_members_as_percent_of_their_mean_size": 7.1}, "DD-RSH-CAM against r²SCAN": {"on_each_member's_sign": {"agree": 4, "disagree": 0}, "on_each_pair's_order": {"agree": 6, "disagree": 0}, "mean_difference": 0.462, "mean_absolute_difference_as_percent_of_the_mean_size": 12.6, "mean_absolute_difference_in_changes_between_members_as_percent_of_their_mean_size": 27.2}}}, {"quantity": "the acceptor level, at which it turns negative, in eV above the valence-band top", "methods_and_checks": ["Each member is one guest atom in a supercell at one k-point, corrected for the cell's size, and usually by a larger cell in r²SCAN, which in narrow gaps has four. With VASP its structures were searched for in PBEsol and relaxed in r²SCAN, with rVV10 where that is named. The hybrids HSE06 and DD-RSH-CAM, in our DFT code, start mainly from those and from each other's, and r²SCAN's levels are set against HSE06's band edges, so the three aren't independent. Spin–orbit coupling is left out. Where an element has several sites, members may be on different ones. A value that isn't settled is left out, and the members' own records have further doubts. On 104 measured levels r²SCAN was 14% of the gap off on average, which passed our mark. It missed on 3d metals on a site and in Ge. On 105 measured levels HSE06 was 13% of the gap off on average, which passed our mark. It missed on 3d metals on a site, on interstitials and in Ge. On 98 measured levels DD-RSH-CAM was 16% of the gap off on average, which passed our mark. It missed on 3d metals on a site, on interstitials, in Ge, on single acceptors, on interstitial hydrogen and on 3d metals. The tests of the method as it's run here weren't blind: the calculation, and our rules for which values count, were refined after results on those cases had been seen, though nothing was fitted to them. In earlier blind tests against measurement, all three passed our mark on hydrogen and missed it on single donors, and r²SCAN passed it on 3d metals and missed it on single acceptors. A level in the gap is never negative, so the tally of signs says nothing here."], "members": [{"member": "YAl3N4 (Cm)", "r²SCAN": 3.69, "HSE06": 3.62, "DD-RSH-CAM": 4.07}, {"member": "Y2O3 (Ia-3)", "note": "It is (0/−2) in each method. It was also given starting structures that our other runs suggested, which other members may have lacked.", "r²SCAN": 4.74, "HSE06": 4.69, "DD-RSH-CAM": 5.67}, {"member": "Y3Al5O12 (Ia-3d)", "note": "None is counted, though there may be one, in each method."}, {"member": "YOF (R-3m)", "note": "None is counted, though there may be one, in each method."}], "agreement": {"margin": 0.05, "all methods": {"on_each_member's_sign": {"agree": 2, "disagree": 0}, "on_each_pair's_order": {"agree": 1, "disagree": 0}}, "HSE06 against r²SCAN": {"on_each_member's_sign": {"agree": 2, "disagree": 0}, "on_each_pair's_order": {"agree": 1, "disagree": 0}, "mean_difference": -0.06, "mean_absolute_difference_as_percent_of_the_mean_size": 1.4, "mean_absolute_difference_in_changes_between_members_as_percent_of_their_mean_size": 1.9}, "DD-RSH-CAM against r²SCAN": {"on_each_member's_sign": {"agree": 2, "disagree": 0}, "on_each_pair's_order": {"agree": 1, "disagree": 0}, "mean_difference": 0.655, "mean_absolute_difference_as_percent_of_the_mean_size": 15.5, "mean_absolute_difference_in_changes_between_members_as_percent_of_their_mean_size": 52.4}}}, {"quantity": "formation energy from the elements at 0 K, with the Fermi level in mid-gap, in eV", "methods_and_checks": ["The guest comes from its element at 0 K, and any atom that it replaces returns to its own, so no compound limits their chemical potentials. The Fermi level is in the middle of HSE06's gap, and each method has its own lowest charge there. The elements have r²SCAN's structures and magnetic orders in each method, but for weak moments and moves worth under 0.05 eV, and any change that r²SCAN found in a larger supercell is added in each. Unless it's noted otherwise, the r²SCAN and rev-vdW-DF2 values are VASP's, shifted by our DFT code's difference from it on single points in r²SCAN. The HSE06 value comes from the same code and supercells as its levels, with no dispersion forces. The rev-vdW-DF2 value comes from single points in VASP on r²SCAN's structures and spins, at each charge within 0.5 eV of the lowest in r²SCAN. HSE06's and rev-vdW-DF2's formation energies haven't been checked against measurements."], "members": [{"member": "YAl3N4 (Cm)", "note": "HSE06's value rests on elemental Y, and a hybrid is poorly suited to a metal with partly filled d bands.", "r²SCAN": 5.47, "HSE06": 5.66, "rev-vdW-DF2": 5.29}, {"member": "Y2O3 (Ia-3)", "note": "HSE06's value rests on elemental Y, and a hybrid is poorly suited to a metal with partly filled d bands. It was also given starting structures that our other runs suggested, which other members may have lacked.", "r²SCAN": 6.77, "HSE06": 6.86, "rev-vdW-DF2": 6.28}, {"member": "Y3Al5O12 (Ia-3d)", "note": "HSE06's value rests on elemental Y, and a hybrid is poorly suited to a metal with partly filled d bands.", "r²SCAN": 7.15, "HSE06": 7.25, "rev-vdW-DF2": 6.7}, {"member": "YOF (R-3m)", "note": "HSE06's value rests on elemental Y, and a hybrid is poorly suited to a metal with partly filled d bands.", "r²SCAN": 6.94, "HSE06": 6.98, "rev-vdW-DF2": 6.53}], "agreement": {"margin": 0.1, "all methods": {"on_each_member's_sign": {"agree": 4, "disagree": 0}, "on_each_pair's_order": {"agree": 6, "disagree": 0}}, "HSE06 against r²SCAN": {"on_each_member's_sign": {"agree": 4, "disagree": 0}, "on_each_pair's_order": {"agree": 6, "disagree": 0}, "mean_difference": 0.105, "mean_absolute_difference_as_percent_of_the_mean_size": 1.6, "mean_absolute_difference_in_changes_between_members_as_percent_of_their_mean_size": 8.8}, "rev-vdW-DF2 against r²SCAN": {"on_each_member's_sign": {"agree": 4, "disagree": 0}, "on_each_pair's_order": {"agree": 6, "disagree": 0}, "mean_difference": -0.382, "mean_absolute_difference_as_percent_of_the_mean_size": 5.8, "mean_absolute_difference_in_changes_between_members_as_percent_of_their_mean_size": 18.6}}}]}